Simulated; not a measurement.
{"formula": "HgZnSe2", "space_group": "Pna2_1", "property": "point defect", "of": {"defect": "Se vacancy", "site": ["Se", "4a", 0.0963, 0.1387, 0.6113]}, "method": {"name": "HSE06 supercell at one k-point, with the atoms held where r²SCAN+rVV10 left them after a search in PBEsol, and corrected for its size", "program": "VASP 6.6.1, with our DFT code for the band gap and the permittivities, and pydefect 0.10.1 for the correction", "known_error": "Seven anion vacancies' levels were 0.5 eV from measured ones on average."}, "notes": ["Only the nearest neighbours are listed, so longer bonds may be left out.", "The remaining notes are on the crystal's structure and ground state.", "Without spin–orbit coupling, a narrow gap in r²SCAN+rVV10 of a compound of Sb, Te, Hg or Tl can be too wide as well as too narrow."], "caution": "Some of these results are doubtful; see the notes after them.", "structure": {"cell": {"a": 7.162, "b": 8.323, "c": 6.83}, "sites": [["Hg", "4a", 0.0875, 0.1241, 0], ["Zn", "4a", 0.0788, 0.6255, 0.0027], ["Se", "4a", 0.0678, 0.6113, 0.6452], ["Se", "4a", 0.0963, 0.1387, 0.6113]], "relaxed_in": "r²SCAN+rVV10", "starting_structure": "a calculated one from the Alexandria database"}, "values": {"host_band_gap_eV": 1.07, "stable_charges": [2, 0], "further_charges_may_be_stable": true, "transition_levels": [{"charges": "+2/0", "above_valence_band_eV": 0.76, "below_conduction_band_eV": 0.31}]}, "ground_state": {"method": "r²SCAN+rVV10", "program": "our DFT code", "energy_above_hull_meV_per_atom": 20, "magnetic_order": "none"}, "notes_on_the_results": {"notes": ["Charges from +2 to 0 were calculated, in a supercell of 48 atoms whose images lie 9.9 Å apart. There, at one mean-value k-point, away from Γ, VASP relaxed nine defect structures with PBEsol, and then, with r²SCAN+rVV10, the best at each charge that the defect held. A relaxation stops, often at its first step in the second functional, once it is predicted to gain under 4 meV more in the first or 8 meV in the second, and that gain is counted. One that runs out of steps may have up to 50 meV left. The size correction (after Kumagai and Oba) uses a static permittivity of 13.9 to 15.2 by axis. Of two sites it is on the one that is lowest at a charge of +2, by 0.01 eV in PBEsol. Its other charges were started only there, and on another site its levels may differ.", "VASP then ran HSE06 on three of the defect's structures and on the perfect cell, with the atoms held. Those are the states that were stable in r²SCAN or might become so, and the hybrid hasn't tested any other charge. The valence-band top is the perfect cell's highest level, moved by r²SCAN's step from its k-point to the true top, and the gap of 1.1 eV is HSE06's by our DFT code. These values leave out spin–orbit coupling, which narrows the ground state's gap by 0.10 eV.", "As the Fermi level rises through the gap, the defect's charge goes from +2 to 0. (+2/0) lies 0.76 eV above the valence-band top and 0.31 eV below the conduction-band bottom. It takes more than one electron at once (negative U), and there the charge +1 lies 0.29 eV higher by a hydrogen-like estimate. No negative state was found to be stable in the gap.", "Counting from the valence-band top, the study from r²SCAN+rVV10's energies, in the same gap, has (+2/0) at 0.47 eV.", "At a charge of +2, its 2 nearest Zn (at first 2.44 Å away) move about 0.65 Å outwards, and its 2 nearest Hg (at first 2.66 Å away) move about 0.6 Å outwards. At a charge of 0, one Hg atom nearby moves 2.0 Å towards the site, and then has 2 Zn at 2.85 to 2.92 Å and 1 Hg at 3.52 Å.", "No run was made at a negative charge, since the search stops where PBEsol shows no level of the defect's own for more electrons, so such a state isn't ruled out.", "Another form of this crystal is 3 meV per atom lower, so this one may be unstable to a distortion that this supercell can't hold."]}, "run_times": {"this_property": ["Our DFT code, r²SCAN single point, 2 runs (16 atoms): 31 s (36 k-points) and 46 s (96 k-points) on 4 vCPUs (AMD EPYC).", "Our DFT code, r²SCAN single point with band energies (16 atoms, 72 k-points, bands at 93 k-points): 37 s on 16 vCPUs (AMD EPYC).", "Our DFT code, r²SCAN single point with band energies, 2 runs (16 atoms, bands at 4 k-points): 30 s (54 k-points) and 61 s (72 k-points) on 4 vCPUs (AMD EPYC).", "Our DFT code, HSE06 single point (16 atoms, 54 k-points): 2.6 min on 32 vCPUs (AMD EPYC).", "Our DFT code, r²SCAN DFPT Γ-point phonons, permittivity and Born charges with their ground state (16 atoms, 96 k-points, further k-points of its own for the field's response): 5.2 min on 16 vCPUs (AMD EPYC).", "pydefect, finite-size charge corrections, 19 runs: 2 to 6 s each on 4 vCPUs, summing to 61 s.", "Its runs, timed or not, include those on the perfect crystal, and the semilocal search for the defect's structures."]}}